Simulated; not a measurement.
{"material": "amorphous La₂Hf₂O₇", "defect": "Ta in place of Hf", "method": "These results are calculated by density functional theory, in the hybrid HSE06 unless a key names another functional. The film is modelled by 6 periodic cells, with no surface, which were chosen from 8 for a low energy and a wide gap. First the learned potential PET-MAD-S 1.6 quenched them from the melt at about 80 K/ps, with springs to keep hot anions from pairing. r²SCAN then aged each by keeping whichever of over 100 local disturbances lowered it, and r²SCAN+rVV10 relaxed it to zero stress. Plain r²SCAN then relaxed its atoms once more. Each site is a random Hf atom of a cell. The film only relaxes about the defect, and isn't melted or annealed with it, so an impurity that was there during growth may be bonded otherwise. Our plane-wave PAW DFT code relaxed each charge at fixed volume and spin, first in r²SCAN (500 eV) from distorted starts and from the neighbouring charges' structures, and then in HSE06 (450 eV) from the best of those, at Γ. Spin–orbit coupling and zero-point motion are left out. Charged cells have Kumagai and Oba's correction, and vertical levels that of Gake et al., both in our own code, with the film's dielectric constants from perturbation theory in r²SCAN, at Γ in one to three of its cells.", "known_error": "In our tests, mostly on vacancies, H and main-group guests in oxides and nitrides, a site's thermodynamic level in HSE06 moved by 0.05 eV in VASP at the same structures (root mean square), by 0.2 in a cell four times as large, and by 0.2 with 60% more starts, which moved a mean of six sites by 0.1. Most hardly moved, and a few by 1 eV or more. Those starts moved HSE06's vertical levels by 0.4 eV, and formation energies in both HSE06 and r²SCAN by 0.2, apart from two sites in Si₃N₄. Where we compared them, HSE06's gaps of such cells lay from about 1.5 eV under measured ones (SiO₂ and AlN) to about 1 over (Nb₂O₅), so whether a level near an edge is in a real film's gap isn't settled.", "check_against_measurements": "In HSE06, eleven vertical levels in amorphous oxides were 0.9 eV from measured absorption, photoemission and detrapping energies (root mean square), which misses our bar of 0.6, though an absorption also has the attraction that these leave out. The error in a change was 1.2 eV, against 2.1 for predicting none. HSE06's thermodynamic levels in two silicate glasses failed against redox potentials in melts: under 80% of pairs were in order, and changes were worse than predicting none. A melt compensates each charge and these cells don't, and the errors follow the defect's charge, by about 1 eV for each unit.", "definitions": "A level is the Fermi level at which two relaxed charges are equal in energy, whatever barrier lies between them. A vertical level keeps the atoms of its first charge, and has no attraction between electron and hole. Each method's edges are its own highest filled and lowest empty levels of the same cell with nothing added. They can be tail states, and they and the film's own traps can lie on the miscoordinated atoms that a fast quench leaves. U is the level at which a charge gains an electron less that at which it loses one. It is given only at sites where every carrier is on or beside the defect, and the spin on the Ta changes in both steps with no bond between anions made or broken, so its mean needn't be the difference of the mean levels. A carrier counts as spread if under about half of it lies in a sphere of 15 atoms' volume. So small a cell can't hold a shallow, hydrogen-like state. A state with no unpaired electron is spin-restricted. Each method has its own state of each charge, which is the lowest that it found, except that one with a spread carrier has to be 0.7 eV lower to count, and one with a carrier trapped elsewhere 0.5 eV. Charges that weren't tried can be lower, as the film itself can trap further carriers. A bond is any contact within 0.45 Å of the covalent radii's sum that no third atom bridges at over 80°. Formation energies have the Fermi level at the method's own valence edge, and exchange atoms with bcc Ta and hcp Hf. They leave out what the glass itself gained, where undoing the defect shows a gain. If the Ta held all the change, its formal valence would be the charge plus 4. An atom's spin or share is that in its Voronoi cell.", "charges_tried": ["+1", "0", "−1"], "site": "4 of 6", "place_angstrom": [0.78, 6.91, 5.06], "bonds_of_the_Hf_that_was_there_in_r2scan": "O at 1.94, O at 2.01, O at 2.02, O at 2.05, O at 2.10 Å", "the_host_cells_atoms_by_number_of_bonds_in_r2scan": {"Hf": {"5": 1, "6": 17, "7": 2}, "La": {"6": 4, "7": 8, "8": 8}, "O": {"3": 20, "4": 45, "5": 5}}, "structure_before_relaxing_made_from_the_r2scan_host": {"lattice_angstrom": [[12.115, -0.033, -0.214], [-0.045, 11.335, 0.431], [-0.214, 0.438, 11.78]], "positions_angstrom": {"Hf1": [11.78, 10.47, 8.44], "Hf2": [11.48, 3.93, 7.73], "Hf3": [9.58, 3.86, 5.01], "Hf4": [0.79, 9.04, 11.22], "Hf5": [2.85, 4.09, 6.02], "Hf6": [7.45, 6.61, 6.14], "Hf7": [3.9, 0.92, 6.34], "Hf8": [0.33, 4.53, 2.94], "Hf9": [9.49, 1.21, 7.01], "Hf10": [3.72, 2.42, 3.08], "Hf11": [2.95, 10.09, 8.84], "Hf12": [5.0, 4.72, 8.55], "Hf13": [10.8, 7.06, 7.2], "Hf14": [3.25, 10.85, 0.73], "Hf15": [1.59, 2.28, 0.96], "Hf16": [5.7, 8.06, 9.37], "Hf17": [6.61, 2.56, 7.28], "Hf18": [8.45, 10.87, 1.61], "Hf19": [7.06, 6.31, 0.39], "La20": [6.86, 10.0, 6.96], "La21": [9.32, 9.34, 10.6], "La22": [10.02, 10.01, 4.84], "La23": [6.19, 8.54, 3.3], "La24": [4.07, 7.78, 6.28], "La25": [6.25, 0.02, 9.93], "La26": [6.33, 4.81, 3.33], "La27": [10.46, 1.84, 10.33], "La28": [0.29, 1.5, 4.88], "La29": [9.88, 6.97, 2.95], "La30": [3.67, 7.39, 0.85], "La31": [7.24, 1.2, 3.9], "La32": [8.31, 4.99, 9.38], "La33": [9.49, 2.85, 1.51], "La34": [5.47, 3.1, 11.91], "La35": [1.91, 6.31, 9.0], "La36": [11.8, 10.57, 1.74], "La37": [2.81, 10.19, 4.06], "La38": [11.21, 5.88, 11.34], "La39": [2.29, 2.3, 9.07], "O40": [7.58, 1.0, 8.11], "O41": [5.24, 6.16, 1.79], "O42": [2.29, 2.12, 6.02], "O43": [8.21, 2.67, 5.99], "O44": [6.75, 4.71, 7.19], "O45": [4.05, 3.92, 4.35], "O46": [6.97, 4.8, 12.55], "O47": [9.63, 3.07, 8.34], "O48": [9.87, 9.27, 2.55], "O49": [8.52, 11.35, 6.06], "O50": [7.59, 1.73, 12.24], "O51": [6.16, 7.61, 7.41], "O52": [1.59, 9.38, 1.24], "O53": [10.88, 2.55, 6.19], "O54": [3.54, 2.99, 1.12], "O55": [4.48, 3.05, 7.15], "O56": [9.78, 11.3, 12.07], "O57": [3.11, 10.34, 6.75], "O58": [7.2, 10.55, 3.19], "O59": [10.81, 5.15, 6.13], "O60": [11.02, 7.76, 5.17], "O61": [11.36, 5.74, 8.77], "O62": [7.73, 6.93, 2.14], "O63": [3.67, 7.91, 8.76], "O64": [8.89, 6.51, 7.61], "O65": [11.16, 8.19, 11.64], "O66": [5.08, 9.94, 8.79], "O67": [8.05, 8.41, 5.41], "O68": [10.08, 0.16, 8.59], "O69": [0.92, 4.24, 1.02], "O70": [11.79, 10.57, 10.49], "O71": [5.17, 9.45, 5.15], "O72": [1.14, 8.99, 9.14], "O73": [6.03, 5.98, 9.76], "O74": [3.68, 5.57, 7.15], "O75": [4.15, 9.44, 2.09], "O76": [1.37, 4.11, 7.54], "O77": [9.55, 0.65, 2.72], "O78": [3.93, 0.82, 4.26], "O79": [6.22, 3.16, 9.29], "O80": [11.11, 11.31, 6.64], "O81": [1.38, 11.53, 8.6], "O82": [5.44, 8.06, 11.37], "O83": [8.5, 6.93, 11.04], "O84": [0.31, 10.76, 4.24], "O85": [9.7, 4.05, 11.02], "O86": [10.61, 5.0, 1.75], "O87": [2.54, 0.59, 1.94], "O88": [2.93, 9.93, 10.95], "O89": [0.16, 6.55, 3.17], "O90": [1.44, 4.99, 4.81], "O91": [0.82, 7.02, 7.06], "O92": [1.57, 7.12, 11.24], "O93": [8.52, 5.58, 4.7], "O94": [7.6, 9.7, 0.21], "O95": [7.38, 9.25, 9.27], "O96": [3.92, 0.7, 8.39], "O97": [11.09, 3.34, 3.69], "O98": [11.78, 1.6, 0.8], "O99": [5.69, 2.5, 2.6], "O100": [1.88, 1.43, 11.23], "O101": [4.89, 11.77, 0.14], "O102": [10.6, 8.78, 8.16], "O103": [5.83, 6.6, 4.84], "O104": [2.37, 7.94, 4.63], "O105": [1.59, 2.78, 3.08], "O106": [3.48, 4.38, 9.75], "O107": [12.21, 2.99, 9.39], "O108": [5.9, 1.05, 6.05], "O109": [8.31, 3.3, 3.45], "Ta110": [0.78, 6.91, 5.06]}}, "gap_in_hse06_ev": 5.4, "gap_in_r2scan_ev": 4.3, "levels": [{"charges": "+1/0", "above_valence_edge_in_hse06_ev": 4.32, "below_conduction_edge_in_hse06_ev": 1.09, "above_valence_edge_in_r2scan_ev": 3.51}, {"charges": "0/−1", "above_valence_edge_in_hse06_ev": 4.13, "below_conduction_edge_in_hse06_ev": 1.27, "above_valence_edge_in_r2scan_ev": 3.41}, {"charges": "+1/−1", "above_valence_edge_in_hse06_ev": 4.22, "below_conduction_edge_in_hse06_ev": 1.18, "above_valence_edge_in_r2scan_ev": 3.46}], "vertical_levels": [{"from_charge": "0", "to_charge": "+1", "above_valence_edge_in_hse06_ev": 2.82, "below_conduction_edge_in_hse06_ev": 2.58}, {"from_charge": "0", "to_charge": "−1", "above_valence_edge_in_hse06_ev": 5.27, "below_conduction_edge_in_hse06_ev": 0.13}, {"from_charge": "−1", "to_charge": "0", "above_valence_edge_in_hse06_ev": 2.58, "below_conduction_edge_in_hse06_ev": 2.82}], "u_by_charge_in_hse06_ev": {"0": -0.18}, "states_in_hse06": [{"charge": "+1", "unpaired_electrons": 0, "lowest_of_the_charges_tried_at_fermi_levels": "below 4.22 eV", "formation_energy_in_r2scan_ev": -0.78, "correction_included_in_hse06_ev": 0.02, "bonds_of_the_added_Ta": "O at 1.84, O at 1.90, O at 1.95, O at 1.96, O at 1.99 Å", "unpaired_electrons_tried_in_either_method": [0], "starts": {"HSE06": 1, "r²SCAN": 7}, "largest_force_ev_per_angstrom": 0.018, "relaxed_positions_of_atoms_that_moved_over_0.15_angstrom": {"O41": [5.24, 6.3, 1.86], "O50": [7.58, 1.76, 12.43], "O104": [2.21, 7.94, 4.71]}}, {"charge": "0", "unpaired_electrons": 1, "carriers": "on or beside the defect", "formation_energy_in_r2scan_ev": 2.73, "bonds_of_the_added_Ta": "O at 1.85, O at 1.96, O at 1.98, O at 1.99, O at 2.10 Å", "atoms_with_most_spin": [{"atom": "Ta110", "spin": 0.36}, {"atom": "Hf5", "spin": 0.13, "from_the_added_atom_angstrom": 3.4, "bonds": "O at 2.04, O at 2.07, O at 2.08, O at 2.10, O at 2.12, O at 2.29 Å"}], "unpaired_electrons_tried_in_either_method": [1], "starts": {"HSE06": 1, "r²SCAN": 9}, "largest_force_ev_per_angstrom": 0.012, "relaxed_positions_of_atoms_that_moved_over_0.15_angstrom": {"O41": [5.27, 6.33, 1.86], "O74": [3.77, 5.58, 7.28], "O90": [1.29, 4.88, 4.82], "O104": [2.18, 7.99, 4.62], "Ta110": [0.87, 6.79, 5.13]}}, {"charge": "−1", "unpaired_electrons": 0, "carriers": "on or beside the defect", "lowest_of_the_charges_tried_at_fermi_levels": "above 4.22 eV", "formation_energy_in_r2scan_ev": 6.14, "correction_included_in_hse06_ev": 0.12, "bonds_of_the_added_Ta": "O at 1.87, O at 1.90, O at 1.99, O at 2.00 Å", "other_minima": [{"uncorrected_energy_over_this_in_hse06_ev": 0.54, "unpaired_electrons": 2, "carriers": "some trapped elsewhere in the film"}], "unpaired_electrons_tried_in_either_method": [0, 2], "starts": {"HSE06": 2, "r²SCAN": 12}, "largest_force_ev_per_angstrom": 0.044, "relaxed_positions_of_atoms_that_moved_over_0.15_angstrom": {"Hf5": [2.87, 4.26, 6.09], "Hf12": [5.04, 4.64, 8.67], "La24": [4.03, 7.64, 6.22], "O42": [2.26, 2.22, 6.2], "O60": [10.7, 7.83, 5.24], "O67": [7.87, 8.44, 5.37], "O71": [5.02, 9.39, 5.03], "O74": [3.79, 5.57, 7.4], "O76": [1.39, 4.27, 7.68], "O78": [3.71, 0.89, 4.32], "O89": [0.27, 6.42, 3.38], "O90": [1.18, 4.6, 4.88], "O104": [2.18, 7.98, 4.66], "O106": [3.64, 4.17, 9.95], "O107": [12.16, 2.83, 9.29], "Ta110": [1.08, 6.56, 5.19]}}]}